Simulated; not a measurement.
{"formula": "MnCrAsO6", "space_group": "P4_2nm", "property": "magnetic ground state among collinear orders", "method": {"name": "r²SCAN+U (U = 1.7 eV on Mn and 1 eV on Cr)", "program": "dft", "known_error": "On oxides and halides with a U in our tests, it told rightly whether a magnet has a net moment or is an antiferromagnet in 158 of 184, missed measured ordered moments by 0.3 μB on average, and gave an order to 10 of 11 that really have none. Its competing phases and elements may have used one too. Put on one zero, their energies agreed within 0.13 meV per atom in nine of ten, but about one magnetic run in fifty ended in another state."}, "notes": ["The moments are spins alone, and a site's is that within a sphere whose radius is about 0.4 of its atom's shortest bond.", "In our tests on oxides, the gap in r²SCAN with a U missed measured ones by 0.5 eV on average, and was about as often too wide as too narrow."], "caution": "Some of these results are doubtful; see the notes after them.", "values": {"magnetic_order": "ferrimagnetic", "kind_of_order_is_decided_in_this_method": true, "net_moment_μB_per_formula_unit": 0.0, "site_moments_μB": {"Mn": 2.5, "Cr": -2.34}, "list_of_orders": [{"order": "the ground state's order (spins opposed in all of the Cr–Mn pairs at 2.88 Å, all at 3.45 Å and none of the Mn–Mn pairs at 4.42 Å)", "energy_meV_per_magnetic_atom": -24}, {"order": "spins opposed in all of the Cr–Mn pairs at 2.88 Å, half at 3.45 Å and all of the Mn–Mn pairs at 4.42 Å", "energy_meV_per_magnetic_atom": -19.8}, {"order": "spins opposed in all of the Cr–Mn pairs at 2.88 Å, half at 3.45 Å and half of the Mn–Mn pairs at 4.42 Å", "energy_meV_per_magnetic_atom": -17.1}, {"order": "parallel spins", "energy_meV_per_magnetic_atom": 0}]}, "structure": {"cell": {"a": 4.422, "c": 8.652}, "sites": [["Mn", "2a", 0, 0, 0], ["Cr", "2a", 0, 0, 0.3294], ["As", "2a", 0, 0, 0.6639], ["O", "4c", 0.1861, 0.1861, 0.8267], ["O", "4c", 0.1942, 0.1942, 0.5061], ["O", "4c", 0.2041, 0.2041, 0.1601]], "relaxed_in": "r²SCAN+U (U = 1.7 eV on Mn and 1 eV on Cr)", "starting_structure": "a calculated one from the Alexandria database"}, "ground_state": {"method": "r²SCAN+U", "program": "dft", "energy_above_hull_meV_per_atom": 1}, "notes_on_the_results": {"notes": ["By their coarse meshes of k-points, the list's energies can be several meV off.", "Spins are opposed in all of the Cr–Mn pairs at 2.85 Å and in all at 3.46 Å.", "This is the lowest state found from 15 collinear starts. The list's distances and energies, per Mn or Cr atom, are from rougher runs with fewer k-points, on the structure relaxed from parallel spins. With the two compared states relaxed and with the full k-points, this state lies 28 meV per Mn or Cr atom below parallel spins. The list leaves out further states, from −14.5 up."]}}